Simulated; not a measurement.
{"formula": "UVC2", "space_group": "Pnma", "property": "optical response and colour of a metal", "method": {"name": "r²SCAN", "program": "dft", "known_error": "In our tests on 21 metals, its reflectance near 633 nm missed the measured one by 4 percentage points in the median, but by 19 to 28 in copper, TiN and AuAl₂, and in an earlier test by 38 in VN."}, "notes": ["The spectrum is that of independent particles, without local fields or spin–orbit coupling. The free electrons' damping isn't calculated, but taken as 0.1 eV. The transitions between bands are smeared by 0.1 eV, and their lifetimes, which would smooth peaks and dips, are left out.", "A reflectance is a flat surface's at normal incidence, and the colour is that of its mirror reflection in daylight. They and ε are means over polarisations. The film is free-standing and has that mean ε, and the sunlight is AM1.5G. The sphere is far smaller than the wavelength, and a value for a range is a mean over photon energy.", "The lowest plasmon is taken as the first energy at which ε₁ rises through zero with an ε₂ under 2, or under 5 if that zero is sharp. The strongest peak of energy loss can lie far higher. Over 8 eV ε₁ often grazes zero, so the plasmon can be many eV wide, and another zero could have counted. Its energy hasn't been tested against measurement.", "The remaining notes are on the crystal's structure and ground state.", "In our tests against measurement, r²SCAN bound uranium's carbides too weakly, by 0.05 to 0.3 eV per atom, and most where they have least carbon.", "DFT can miss strong correlation in the 5f bands of uranium, so the real states at the Fermi level may be quite different."], "structure": {"cell": {"a": 5.549, "b": 3.193, "c": 10.739}, "sites": [["U", "4c", 0.0788, 0.25, 0.1417], ["V", "4c", 0.4205, 0.25, 0.8999], ["C", "4c", 0.1665, 0.25, 0.7544], ["C", "4c", 0.2337, 0.25, 0.4906]], "relaxed_in": "r²SCAN", "starting_structure": "a calculated one from the Materials Project"}, "values": {"unscreened_plasma_energy_of_free_electrons_eV": 2.01, "least_unscreened_plasma_energy_over_polarisations_eV": 1.9, "polarisation_of_plasmon_and_onset": "along b", "lowest_plasmon_eV": 9.89, "interband_onset_eV": null, "reflectance_percent": {"450 nm": 47, "550 nm": 46, "633 nm": 48, "650 nm": 49}, "permittivity_at_633_nm": {"ε1": 6.0, "ε2": 18}, "interband_ε2": {"0.5 eV": 63, "0.75 eV": 45, "1 eV": 38, "1.25 eV": 27, "1.5 eV": 22, "2 eV": 18, "3 eV": 17, "5 eV": 10}, "colour_CIELAB": {"L*": 74, "a*": 0, "b*": 0, "C*": 1}, "sunlight_absorbed_by_an_opaque_piece_percent": 47, "daylight_through_a_10_nm_film_percent": 25, "width_of_hyperbolic_range_eV": 0.0, "absorption_of_a_small_sphere_in_water_um2_per_um3": {"400 to 700 nm": 11, "700 to 1350 nm": 5.1}, "mean_interband_ε2_from_800_to_2500_nm": 37}, "ground_state": {"method": "r²SCAN", "program": "dft", "energy_above_hull_meV_per_atom": 0, "magnetic_order": "none"}, "notes_on_the_results": {"notes": ["The DFT code found the electrons' ground state again for the spectrum, with its own PAW datasets, at the structure that an earlier build had relaxed. The spectrum's ε₁ includes, at each photon energy, the part from the empty bands above those that are summed, and from the atoms' cores where their datasets allow that.", "The free electrons' plasma energy is 2.01 eV (1.9 along a, 2.1 along b and 2.0 along c). The plasmon is given for light polarised along b, where the crystal conducts best. That polarisation's ε₁ first rises through zero at 0.16 eV, but with an ε₂ of 211 that is too damped to count as a plasmon. The lowest zero that is sharp, or has little loss, is the plasmon at 9.89 eV.", "For light polarised along b, the ε₂ of the transitions between bands is already over 1 at 0.3 eV, the lowest energy that is looked at, so no onset is given. A clear window, in which it stays under 1 just above the plasmon, is looked for only where the plasmon lies under 5 eV.", "The absorption of a small sphere of it in water has no strong, clear peak between 0.5 and 5 eV, but rises to 46 μm² per μm³ by 5 eV. The sphere's plasmon needs ε₁ near −3.5 and a small ε₂.", "From 5.28 eV to 6.35 eV, ε₁ is negative for one polarisation and positive for another, and that is the widest of several such stretches. But to count as hyperbolic it has to be larger in size than ε₂ in both, and no such range is 0.05 eV wide. Within that stretch it comes nearest at 5.65 eV, where ε is 0.73 + 10i along a, −1.5 + 12i along b and 1.3 + 9.7i along c.", "Correlation, which makes the electrons of a narrow f band heavier, is left out, so the real plasma energies are probably lower. r²SCAN misplaces the f levels of uranium, so the transitions from or to them are unreliable."]}, "run_times": {"this_property": ["r²SCAN single point with independent-particle optics (16 atoms, 300 k-points, 132 empty bands, k·p interpolation between 150 of the k-points): 94 s on 16 vCPUs (Intel Xeon)."]}}